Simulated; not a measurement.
{"formula": "RbAs4O6I", "space_group": "P6/mmm", "property": "electric field gradients and quadrupole couplings", "method": {"name": "r²SCAN+rVV10", "program": "dft", "known_error": "In our tests on 74 crystals, 83 quadrupole couplings of various elements lay typically 10% from the measured ones, and within 25% four times in five, though small ones can be far off."}, "notes": ["The gradients are for atoms at rest. Vzz is the tensor's principal value of largest size. A coupling is the size of eQVzz/h, for the isotope's tabulated quadrupole moment Q (Stone, IAEA, INDC(NDS)-0833, 2021).", "Spin–orbit coupling is left out, which can move the gradients at and beside I. In our tests it moved some heavy elements' by next to nothing, and Bi's in Bi₂Se₃ by over half.", "The remaining notes are on the crystal's structure and ground state.", "The gap in r²SCAN+rVV10 is typically 20 to 30% too narrow, by our tests."], "caution": "Some of these results are doubtful; see the notes after them.", "values": {"sites": {"Rb": {"Vzz_1e21_V_per_m2": 3.27, "asymmetry": 0.0, "isotope": "87Rb", "quadrupole_coupling_size_MHz": 10.5, "highest_NQR_line_MHz": 5.27}, "As": {"Vzz_1e21_V_per_m2": -24.2, "asymmetry": 0.0, "isotope": "75As", "quadrupole_coupling_size_MHz": 182, "highest_NQR_line_MHz": 91.1}, "O": {"Vzz_1e21_V_per_m2": 10.3, "asymmetry": 0.84, "isotope": "17O", "quadrupole_coupling_size_MHz": 6.39, "highest_NQR_line_MHz": 1.73}, "I": {"Vzz_1e21_V_per_m2": 4.0, "asymmetry": 0.0, "Vzz_axis": "along c", "isotope": "127I", "quadrupole_coupling_size_MHz": 66.6, "highest_NQR_line_MHz": 20.0}}}, "structure": {"cell": {"a": 5.289, "c": 9.19}, "sites": [["Rb", "1a", 0, 0, 0], ["As", "4h", "1/3", "2/3", 0.2884], ["O", "6i", 0.5, 0, 0.1826], ["I", "1b", 0, 0, 0.5]], "relaxed_in": "r²SCAN+rVV10", "starting_structure": "a calculated one, made by putting other elements into a structure from the Materials Project or the Crystallography Open Database and relaxing it with the learned potential PET-OMat"}, "ground_state": {"method": "r²SCAN+rVV10", "program": "dft", "energy_above_hull_meV_per_atom": 0, "magnetic_order": "none"}, "notes_on_the_results": {"notes": ["By Löwdin's projections, I's p orbital along the axis of Vzz holds 1.84 electrons, and the two across it 1.82 each on average. These counts move charge from anions to cations, so they compare only between sites with like neighbours, and to about 0.03 electron. In our tests an imbalance of under 0.2 electron followed the gradient poorly.", "Where the asymmetry is near 1, Vzz's sign and axis say little."]}, "run_times": {"this_property": ["r²SCAN+rVV10 single point with electric field gradients (12 atoms, 196 k-points): 17 s on 4 vCPUs (Intel Xeon).", "r²SCAN+rVV10 single point (12 atoms, 196 k-points): 19 s on 4 vCPUs (Intel Xeon).", "Together these used 2.4 vCPU-minutes."]}}